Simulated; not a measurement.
{"what": "the Mo 3d XPS line at a defect", "defect": "interstitial H", "place": "3.3 Å inside the electrode from interface 1", "stack": "amorphous Al₂O₃ between Mo(110) electrodes with 6.2 more O per nm²", "series": ["XPS lines: Interstitial H, in a stack of amorphous Al₂O₃ between Mo(110) electrodes with 6.2 more O per nm², by its depth"], "model": "The clean cell has 259 atoms and an area of 112 Å², with sides of 10.3 and 10.9 Å. It repeats the electrode and the oxide with no vacuum, so it's a shorted capacitor with two interfaces, whose outer planes of metal are 19.3 Å apart. The electrode is 5 atomic planes of bcc Mo(110). It has r²SCAN's lattice. The oxide has 7 O atoms beyond its formula for each interface. So thin a glass lies partly in layers along the electrodes. The learned potential PET-MAD melted the oxide and cooled it over 19 ps to its bulk's density, with springs that kept the electrode whole and the layers from mixing. r²SCAN took one of 3 such stacks, in which less space charge was frozen than in the lowest, tried 14 local disturbances on it (none of the last round lowered it by over 0.06 eV), and relaxed its atoms and period. It is one model, and a real interface has many structures. A barrier comes from a straight line through the oxide's inner potentials, extended towards the metal, though in a glass they can bend. ", "method": "XPS binding energies by ΔSCF in VASP 6.6.1, with plane waves to 420 eV and PAW potentials, in the meta-GGA r²SCAN, the meta-GGA LAK and the GGA PBEsol, each self-consistent. A binding energy is the total energy with one core electron taken from one atom, less the ground state's, with the atoms held. The valence electrons relax about the hole. The hole is spherical and has no spin, and the other core electrons are frozen, so there are no multiplets, spin–orbit splittings, satellites or widths. The structures were relaxed beforehand in our DFT code's r²SCAN. The runs have the one k-point (¼, ¼, 0), 0.2 eV of Gaussian smearing and no spin. The electron goes to the Fermi level, so the cell stays neutral. The hole's periodic images are removed by this study's own model of a Gaussian charge between grounded plates, with the oxide's calculated optical permittivity. The metal's electrons screen the hole, partly on its own atom, whose gain is counted in the bands within about 1 eV of the Fermi level. Holes are made only in the metal and within about 5.5 Å of it, since in so small a cell a further one and its images can pull the oxide's conduction band down to the Fermi level. The defect has the lowest form that a search found near its site, from starts that were built by rule or proposed by learned potentials. It's named as it was built, and its bonds show what it became. Only a few of the added and near atoms have a hole. Most near ones were picked for a bond to an added atom or for the largest change of their potential in our DFT code, so they aren't typical. The Fermi level sets its charge. Its own images are removed by that model too, with the static permittivity and a charge that is fitted to the far atoms' levels. The PAW files are Al_GW, H, Mo_sv and O. Where mixing didn't settle, a run went on by direct minimisation, and any error from FEXCP is that first try's.", "known_errors": "Against measurements, this study's HSE06 values (r²SCAN's at metals) were off on average by 0.32 eV (28.4%) in 55 shifts of atoms at interfaces or defects (with the right sign in 50 of the 51 of 0.3 eV or more), 0.33 eV (12.1%) in 16 shifts between layers (with the right sign in 16 of the 16 of 0.3 eV or more) and 0.42 eV (42% of a typical shift of 1 eV) in 38 lines counted from another element's or from a metal's Fermi level. Our marks are 25% with nine right signs in ten for each of the first two groups, and 0.5 eV for the third. By those, the first misses. Without GeO₂'s values, whose miss led us to change Ge's PAW file, the first group was 0.29 eV (26.6%) off, and the first misses. 49 more measured values have no calculated one. A measured peak's assignment to a bonding is itself often inferred, and some were measured on another shell, as Ga's and Ge's 3d. As a test of the frozen core, HSE06's shifts between gas molecules were set against all-electron ΔSCF in PySCF: Mo 3d was, in one shift, 0.33 eV (7%) too large. The oxide's binding energies include this model's interface dipole, and are probably too high: against 18 measurements, such stacks' barriers for electrons in our DFT code's HSE06 were 0.8 eV off on average (25%) with oxidised interfaces and 1.3 eV (42%) with stoichiometric ones, mostly too low. In r²SCAN, in two stacks on Ru, a 4 × 4 mesh of k-points lowered the metal's line by 0.12 to 0.13 eV, which can be most of a metal atom's shift, and six of the oxide's by up to 0.06 eV (6% of a shift of 1 eV). In four stacks, twice the area moved eight of the oxide's lines by −0.07 to +0.12 eV. It raised most those whose hole draws part of an electron into the oxide, as happens where the barrier is low. ", "conventions": "A shift is positive where the binding energy is higher, and counts from a layer's mean line in the clean stack: Mo 3d from that of the electrode. A mean line is that of the layer's regular inner atoms, with their mean initial state and the mean screening of up to three of them. In the oxide they are those 3 to 5.5 Å from the metal, which screens them more than it would a thick film, and so unevenly that this zero is uncertain by a few tenths of an eV. A shift's initial-state part is that of the core's Kohn–Sham level in the ground state, and its final-state part is the rest, which comes from how the hole is screened. Each binding energy is calculated as a difference from the same line in a gas, and put on an absolute scale by the measured Mo 3d₅/₂ at 233.9 eV in Mo(C₅H₅)₂H₂ (as given in Wiebelhaus, Inorg. Chem.). A shift uses no measured value. Bader charges are our DFT code's, in r²SCAN, without the hole. Atoms keep their numbers in the clean stack. A depth counts from the plane that divides two layers, which an interface's own atoms can lie on either side of. Added atoms follow the last. A change is an atom's binding energy with the defect, less its own in the clean stack. Places in Å count from the defect's centre, with z across the layers.", "mean_lines_of_the_clean_stack": [{"line": "Mo 3d", "layer": "electrode", "inner_atoms": 16, "of_which_a_hole_counts_in_the_mean": 1, "shift_eV": "the zero", "Mo 3d₅/₂ binding energy from the Fermi level, eV": {"r²SCAN": 228.07, "LAK": 228.12, "PBEsol": 228.13}, "standard_deviation_of_their_initial_state_shifts_in_PBEsol_eV": 0.01}], "the_same_atoms_in_the_clean_stack": [{"atom": "Mo60", "place": "2.1 Å into the electrode from the electrode's outer plane at interface 1", "bonds_angstrom": {"Mo59": 2.64, "Mo50": 2.689, "Mo77": 2.692, "Mo61": 2.759, "Mo56": 2.763, "Mo45": 2.791, "Mo40": 2.832, "Mo72": 2.918, "Mo73": 3.027, "Mo44": 3.146, "Mo63": 3.15, "Mo55": 3.157, "Mo76": 3.245, "Mo41": 3.279}, "bader_charge": 0.04, "Mo 3d shift, eV": {"r²SCAN": 0.05, "LAK": 0.06, "PBEsol": 0.04}, "parts_of_PBEsol's_shift_eV": {"initial_state": 0.05, "final_state": -0.01}, "Mo 3d₅/₂ binding energy from the Fermi level, eV": {"r²SCAN": 228.12, "LAK": 228.18, "PBEsol": 228.16}}], "with_the_defect": [{"place": "3.3 Å into the electrode from the electrode's outer plane at interface 1", "new_bonds_angstrom": {"Mo40–H260": 1.89, "Mo41–H260": 1.87, "Mo56–H260": 1.88, "Mo60–H260": 1.86}, "atoms_with_a_hole": [{"atom": "Mo60", "which": "bonded to the added H", "place": "2.0 Å into the electrode from the electrode's outer plane at interface 1", "bonds_angstrom": {"H260": 1.855, "Mo59": 2.618, "Mo77": 2.626, "Mo50": 2.632, "Mo61": 2.813, "Mo45": 2.863, "Mo72": 2.891, "Mo73": 3.011, "Mo63": 3.124, "Mo76": 3.142, "Mo44": 3.161}, "bader_charge": 0.12, "Mo 3d shift, eV": {"r²SCAN": 0.0, "LAK": 0.02, "PBEsol": -0.02}, "parts_of_PBEsol's_shift_eV": {"initial_state": 0.02, "final_state": -0.04}, "Mo 3d₅/₂ binding energy from the Fermi level, eV": {"r²SCAN": 228.07, "LAK": 228.14, "PBEsol": 228.11}, "change_eV": {"r²SCAN": -0.05, "LAK": -0.04, "PBEsol": -0.06}, "parts_of_PBEsol's_change_eV": {"initial_state": -0.04, "final_state": -0.02}}], "near_atoms_angstrom": {"H260": [0.0, 0.0, 0.0], "Mo60": [0.26, -1.33, 1.26], "Mo41": [-1.3, 0.57, -1.21], "Mo56": [-0.01, 1.53, 1.09], "Mo40": [1.46, -0.15, -1.18], "Mo45": [-1.0, -2.19, -1.16], "Mo61": [-2.43, -0.52, 1.1], "Mo55": [2.61, 0.83, 1.11], "Mo36": [1.16, 2.57, -1.17], "Mo44": [1.62, -2.85, -1.15], "Mo73": [-1.17, 0.42, 3.25], "Mo59": [2.83, -1.83, 1.12], "Mo28": [0.2, -1.23, -3.38], "Mo57": [-2.7, 2.22, 1.03], "Mo24": [-0.06, 1.54, -3.38], "Mo37": [-1.5, 3.26, -1.18], "Mo72": [1.49, -0.07, 3.55]}, "PBEsol's initial-state changes of the near atoms' lines, with no hole, eV": {"Mo60 3d": -0.04, "Mo41 3d": 0.01, "Mo56 3d": 0.02, "Mo40 3d": 0.02, "Mo45 3d": 0.02, "Mo61 3d": 0.01, "Mo55 3d": 0.02, "Mo36 3d": 0.03, "Mo44 3d": 0.02, "Mo73 3d": 0.0, "Mo59 3d": 0.0, "Mo28 3d": 0.02, "Mo57 3d": 0.0, "Mo24 3d": 0.0, "Mo37 3d": 0.0, "Mo72 3d": -0.03}}], "median minutes for one hole on 32 CPUs, with each functional starting from the last one's orbitals": {"PBEsol": 8.0, "r²SCAN": 4.8, "LAK": 4.7}, "run_times": ["single points of the ground state in VASP, in PBEsol, then r²SCAN, then LAK, 2 runs (259 to 260 atoms): 907 to 910 s each on 32 vCPUs (AMD EPYC, Intel Xeon).", "single points with a core hole in VASP, in PBEsol, then r²SCAN, then LAK, 3 runs (259 to 260 atoms): 802 to 1,085 s each on 32 vCPUs (Intel Xeon)."]}